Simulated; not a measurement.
{"formula": "LaNi2Cu10", "space_group": "Fmmm", "property": "optical response and colour of a metal", "method": {"name": "r²SCAN", "program": "dft", "known_error": "In our tests on 21 metals, its reflectance near 633 nm missed the measured one by 4 percentage points in the median, but by 19 to 28 in copper, TiN and AuAl₂, and in an earlier test by 38 in VN."}, "notes": ["The spectrum is that of independent particles, without local fields or spin–orbit coupling. The free electrons' damping isn't calculated, but taken as 0.1 eV. The transitions between bands are smeared by 0.1 eV, and their lifetimes, which would smooth peaks and dips, are left out.", "A reflectance is a flat surface's at normal incidence, and the colour is that of its mirror reflection in daylight. They and ε are means over polarisations. The film is free-standing and has that mean ε, and the sunlight is AM1.5G. The sphere is far smaller than the wavelength, and a value for a range is a mean over photon energy.", "r²SCAN puts the filled d bands of Cu too high, so any transitions from them begin too low, in a true metal by some tenths of an eV. r²SCAN misplaces the f levels of La, so the transitions from or to them are unreliable.", "The lowest plasmon is taken as the first energy at which ε₁ rises through zero with an ε₂ under 2, or under 5 if that zero is sharp. The strongest peak of energy loss can lie far higher. Over 8 eV ε₁ often grazes zero, so the plasmon can be many eV wide, and another zero could have counted. Its energy hasn't been tested against measurement."], "values": {"unscreened_plasma_energy_of_free_electrons_eV": 4.0, "least_unscreened_plasma_energy_over_polarisations_eV": 3.67, "polarisation_of_plasmon_and_onset": "along c", "lowest_plasmon_eV": 8.4, "interband_onset_eV": null, "reflectance_percent": {"450 nm": 55, "550 nm": 60, "633 nm": 62, "650 nm": 63}, "permittivity_at_633_nm": {"ε1": -7.7, "ε2": 18}, "interband_ε2": {"0.5 eV": 101, "0.75 eV": 58, "1 eV": 43, "1.25 eV": 33, "1.5 eV": 26, "2 eV": 18, "3 eV": 13, "5 eV": 5.9}, "plasmonic_quality_−ε1/ε2_at_633_nm": 0.42, "colour_CIELAB": {"L*": 82, "a*": -1, "b*": 4, "C*": 4}, "sunlight_absorbed_by_an_opaque_piece_percent": 34, "daylight_through_a_10_nm_film_percent": 25, "width_of_hyperbolic_range_eV": 0.0, "absorption_of_a_small_sphere_in_water_um2_per_um3": {"400 to 700 nm": 18, "700 to 1350 nm": 4.3}, "mean_interband_ε2_from_800_to_2500_nm": 48}, "structure": {"cell": {"a": 4.801, "b": 11.871, "c": 11.961}, "sites": [["La", "4a", 0, 0, 0], ["Ni", "8e", 0.25, 0.25, 0], ["Cu", "8d", 0.25, 0, 0.25], ["Cu", "16m", 0, 0.1172, 0.384], ["Cu", "16m", 0, 0.1799, 0.1762]], "relaxed_in": "r²SCAN", "starting_structure": "a calculated one from the Alexandria database"}, "ground_state": {"method": "r²SCAN", "program": "dft", "energy_above_hull_meV_per_atom": 43, "magnetic_order": "none"}, "notes_on_the_results": {"notes": ["The free electrons' plasma energy is 4.00 eV (3.7 along a, 3.8 along b and 4.5 along c). The plasmon is given for light polarised along c, where the crystal conducts best. With the transitions between bands, the lowest plasmon lies at 8.40 eV, where that polarisation's ε₁ rises through zero and ε₂, with the free electrons' part, is 1.9.", "For light polarised along c, the ε₂ of the transitions between bands is already over 1 at 0.3 eV, the lowest energy that is looked at, so no onset is given. A clear window, in which it stays under 1 just above the plasmon, is looked for only where the plasmon lies under 5 eV.", "At 633 nm, depending on the polarisation, it reflects 63% along a, 59% along b and 64% along c, a contrast of 5 points.", "The absorption of a small sphere of it in water has no strong, clear peak between 0.5 and 5 eV, but rises to 85 μm² per μm³ by 5 eV. The sphere's plasmon needs ε₁ near −3.5 and a small ε₂."]}, "run_times": {"this_property": ["r²SCAN single point with independent-particle optics (13 atoms, 375 k-points, 196 bands, k·p interpolation between the k-points): 3.4 min on 4 vCPUs (Intel Xeon)."]}}